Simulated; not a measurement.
{"formula": "BaCuPdF6", "space_group": "C2", "property": "lattice thermal conductivity", "of": {"temperature_K": 300}, "method": {"name": "harmonic phonons by finite displacements in r²SCAN", "program": "Our DFT code for the forces and phonopy 4.13 for the interpolation, with our own scripts for the force constants and sums", "known_error": "In our tests of r²SCAN, 11 of 136 crystals with a measured structure had an imaginary mode, and in 7 crystals whose lowest mode was at 20i to 73i cm⁻¹, VASP's lay within 9 cm⁻¹ of it."}, "notes": ["Wavevectors q are in the reciprocal axes of the conventional cell. After ≡ comes the shortest equivalent one.", "The remaining notes are on the crystal's structure and ground state.", "r²SCAN can choose the wrong magnetic order, or give one to a crystal that really has none."], "caution": "The crystal's structure or ground state is in some doubt; see the notes after the results.", "structure": {"cell": {"a": 5.719, "b": 9.299, "c": 5.575, "beta": 92.77}, "sites": [["Ba", "2a", 0, 0, 0], ["Cu", "2b", 0, 0.3218, 0.5], ["Pd", "2b", 0, 0.6607, 0.5], ["F", "4c", 0.1359, 0.4721, 0.6994], ["F", "4c", 0.1705, 0.1777, 0.6841], ["F", "4c", 0.1854, 0.8055, 0.739]], "relaxed_in": "r²SCAN", "starting_structure": "a calculated one from the Alexandria database"}, "values": {"conductivity_W_per_m_K": null}, "ground_state": {"method": "r²SCAN", "program": "our DFT code", "energy_above_hull_meV_per_atom": 55, "magnetic_order": "ferrimagnetic", "kind_of_order_is_decided_in_this_method": false}, "notes_on_the_results": {"notes": ["No conductivity was calculated, since the Boltzmann equation needs every phonon to be real.", "There are imaginary modes at 2 of the 6 wavevectors that were calculated. The lowest calculated mode is 33i cm⁻¹ at q = (1, 0, 1/2) ≡ (0, 1, 1/2). It has 42% of its kinetic energy on F, 38% on Ba and 15% on Pd. F moves furthest. So the crystal would distort at 0 K, unless zero-point motion prevents it. Heat can make such a structure stable, which harmonic phonons can't show.", "The remaining notes are on the crystal's structure and ground state.", "The magnetic order is undecided, since the lowest states are too close to rank with confidence.", "Without a U, the gap in r²SCAN of a compound with moments on an open d shell can be several times too narrow."]}, "run_times": {"this_property": ["Our DFT code, r²SCAN single point (9 atoms, 192 k-points, spin-polarised): 2.3 min on 4 vCPUs (Intel Xeon).", "Our DFT code, r²SCAN single point, 130 runs (spin-polarised): from 7 s (9 atoms, 192 k-points) to 1.9 min (18 atoms, 96 k-points) on 16 vCPUs, summing to 89 min.", "Our DFT code, PBEsol+U single point, 5 runs (9 atoms, spin-polarised): from 13 s (32 k-points, light settings) to 64 s (256 k-points) on 4 vCPUs (Intel Xeon), summing to 2.2 min.", "Our DFT code, PBEsol+U search for the lowest filling of the orbitals, 2 runs (9 atoms, 3×3×3 k-mesh, spin-polarised, light settings): 16 to 39 s each on 4 vCPUs (Intel Xeon).", "Our DFT code, PBEsol+U relaxation (9 atoms, 60 k-points, spin-polarised, 6 steps): 42 s on 4 vCPUs (Intel Xeon).", "Our DFT code, PBEsol+U single point with band energies (9 atoms, 256 k-points, bands at 132 k-points, spin-polarised): 28 s on 16 vCPUs (Intel Xeon).", "Our DFT code, PBEsol+U single point with band energies (9 atoms, 256 k-points, bands at 40 k-points, spin-polarised): 1.7 min on 4 vCPUs (Intel Xeon).", "Our DFT code, PBEsol+U DFPT permittivity and Born charges with their ground state (9 atoms, 5×5×5 k-mesh, further k-points of its own for the field's response, spin-polarised): 19 s on 16 vCPUs (AMD EPYC).", "phonopy, phonon spectrum and thermal properties from given force constants (9 atoms): 5 s on 4 vCPUs (AMD EPYC).", "phonopy, phonon density of states from given force constants (9 atoms): 3 s on 4 vCPUs (AMD EPYC).", "Together these used 24 vCPU-hours."]}}